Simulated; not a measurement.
{"formula": "GeSi3", "space_group": "P-4m2", "property": "a dopant's or impurity's charge states, levels and formation energy", "of": {"defect": "Mn on Si's site", "site": ["Si", "2g", 0, 0.5, 0.2549]}, "series": ["Guests on Si's site in GeSi3 (P-4m2)", "Mn on Si's site in different crystals"], "results": {"r²SCAN": {"method": {"name": "r²SCAN supercell at one k-point, searched from several starting structures in PBEsol, corrected for its size, and set against HSE06's band edges, with the energies of the states that are stable or nearly so from a larger supercell of 96 atoms at four k-points", "program": "VASP 6.6.1 for the supercells and the alignment of the band edges, and our DFT code for the host's permittivities, gap in HSE06 and competing phases, with our own scripts for the search, the relaxations and the size correction", "known_error": "As it's run here, against 45 measured levels of 3d metals on a site (19 in Si or Ge), this method was 0.21 eV off on average, or 17% of the gap (101% at worst), and mostly too high, where guessing mid-gap is 24% off. Any that it didn't find in the gap (8) count as at its edge. That missed our pass mark, since it often mistook the change from one guest to another. As it's run here, 30 levels of 3d metals were 0.19 eV from measured ones on average, or 22% of their mean depth, and mostly too high. Any that it didn't find in the gap (1) count as at its edge. For impurities of all sorts it missed our pass mark in Ge, since it lacked over a fifth of the levels and it often mistook the change from one guest to another: 29 levels were 24% of the gap off on average, and mostly too high. The tests of the method as it's run here weren't blind: the calculation, and our rules for which values count, were refined after results on those cases had been seen, though nothing was fitted to them. With earlier builds and no larger supercell, a blind test passed our mark on 28 levels of Ti to Cu, nearly all in tetrahedral semiconductors, whose depths were 0.18 eV from measured ones on average (21% of the mean depth), though both in gaps of over 3.5 eV were 0.8 eV too high. Formation energies were checked only for 8 interstitial 3d metals in Si, and were 0.43 eV (16%) from measured ones on average, and mostly too low.", "formation_energies": "They are VASP's, all raised by 0.01 eV, which is our DFT code's difference from it on single points at a charge of 0, each with its own elements. That is because VASP's PAW files here are lighter."}, "values": {"host_band_gap_in_HSE06_eV": 0.92, "stable_charges": [1, 0, -1], "transition_levels": [{"charges": "+1/0", "above_valence_band_eV": 0.26, "below_conduction_band_eV": 0.67}, {"charges": "0/-1", "above_valence_band_eV": 0.61, "below_conduction_band_eV": 0.31}], "formation_energy_with_fermi_level_at_valence_band_top_eV": {"+1": 2.34, "0": 2.6, "-1": 3.2, "-2": 4.6}, "formation_energy_with_fermi_level_in_mid_gap_eV": 2.6, "growth_for_these_energies": {"favours_the_defect": "most", "chemical_potentials_from_elements_at_0_K_eV": {"Mn": -0.83, "Si": 0.0}, "in_equilibrium_with": ["the phases into which the crystal would decompose, in its place", "elemental Si", "solid Mn₄Si₇ from our own calculations"]}, "unpaired_electrons": {"+1": 2, "0": 3, "-1": 4}}, "bader_charges": {"method": "Bader's partition of r²SCAN's density in our DFT code, on VASP's structures and spins, in units of e. They are usually much smaller than formal charges.", "doubt": "For this defect, or for many in silicon, our DFT code warned of the partition, or left some electrons in basins without a nucleus. So all these charges may be far off.", "by_the_cell's_charge": {"+1": {"guest": 0.49, "atom_that_it_replaces": 0.18, "nearest_neighbours": [{"element": "Ge", "count": 2, "mean_charge": -0.43, "in_the_perfect_crystal": -0.38}, {"element": "Si", "count": 2, "mean_charge": -0.1, "in_the_perfect_crystal": 0.05}]}, "0": {"guest": 0.54, "atom_that_it_replaces": 0.18, "nearest_neighbours": [{"element": "Ge", "count": 2, "mean_charge": -0.38, "in_the_perfect_crystal": -0.38}, {"element": "Si", "count": 2, "mean_charge": -0.07, "in_the_perfect_crystal": 0.05}]}, "−1": {"guest": 0.58, "atom_that_it_replaces": 0.18, "nearest_neighbours": [{"element": "Ge", "count": 2, "mean_charge": -0.41, "in_the_perfect_crystal": -0.38}, {"element": "Si", "count": 2, "mean_charge": 0.04, "in_the_perfect_crystal": 0.05}]}}}, "second_code": {"method": "Our DFT code repeated the stable states in r²SCAN as single points on VASP's structures and spins, with its own PAW files and its own energies of the elements. It then searched each for a lower electronic state, with the spin free and the atoms held. The structures, the band edges, any change in a larger supercell and any hydrogen-like estimate are taken from the first calculation, so those aren't checked.", "levels_above_valence_band": {"(+1/0)": {"VASP_eV": 0.26, "dft_eV": 0.27, "difference_as_percent_of_the_gap": 0.6}, "(0/−1)": {"VASP_eV": 0.61, "dft_eV": 0.6, "difference_as_percent_of_the_gap": -0.5}}, "formation_energy_from_the_elements_in_mid_gap": {"VASP_eV": 1.76, "dft_eV": 1.76, "difference_as_percent": 0.3}, "search_by_charge": {"+1": "It found no state more than 0.05 eV lower.", "0": "It found no state more than 0.05 eV lower.", "−1": "It found no state more than 0.05 eV lower."}}}, "HSE06": {"method": {"name": "HSE06 supercell at one k-point, with the atoms relaxed from where r²SCAN left them after a search in PBEsol, and corrected for its size, with r²SCAN's changes of energy in a larger supercell of 96 atoms at four k-points", "program": "Our DFT code, after the semilocal runs in VASP 6.6.1, with our own scripts for the search, the relaxations and the size correction", "known_error": "As it's run here, against 45 measured levels of 3d metals on a site (19 in Si or Ge), this method was 0.18 eV off on average, or 16% of the gap (101% at worst), where guessing mid-gap is 24% off. Any that it didn't find in the gap (7) count as at its edge. That missed our pass mark, since it often mistook the change from one guest to another. As it's run here, 30 levels of 3d metals were 0.18 eV from measured ones on average, or 21% of their mean depth. Any that it didn't find in the gap (5) count as at its edge. For impurities of all sorts it missed our pass mark in Ge, since it lacked over a fifth of the levels and it often mistook the change from one guest to another: 30 levels were 24% of the gap off on average, and mostly too high. The tests of the method as it's run here weren't blind: the calculation, and our rules for which values count, were refined after results on those cases had been seen, though nothing was fitted to them."}, "values": {"host_band_gap_eV": 0.91, "stable_charges": [1, 0, -1], "transition_levels": [{"charges": "+1/0", "above_valence_band_eV": 0.13, "below_conduction_band_eV": 0.78}, {"charges": "0/-1", "above_valence_band_eV": 0.46, "below_conduction_band_eV": 0.46}], "capture_of_a_carrier": {"check_of_the_relaxation_energy": {"method": "r²SCAN in VASP, on its own structures, corrected for each cell's size", "in_the_first_supercell_at_one_k_point_eV": 0.14, "in_96_atoms_with_four_k_points_eV": 0.07, "note": "If the defect's level is nearly degenerate, those four can hide a real Jahn–Teller distortion, and that cell's value may itself be too low."}, "doubt": "In r²SCAN a larger supercell with four k-points makes the relaxation energy 50% lower. If the defect's level is nearly degenerate, those four can hide a real Jahn–Teller distortion, and that cell's value may itself be too low. Neither cell's value is known to be right. This capture's own is the first cell's, so it and the distance, Huang–Rhys factor, barrier and emission that go with it can't be trusted. The zero-phonon line doesn't depend on it.", "charge_before": 0, "captures": "electron", "zero_phonon_line_eV": 0.46, "relaxation_energy_eV": 0.14, "mean_phonon_energy_meV": 29, "huang_rhys_factor": null, "classical_barrier_to_nonradiative_capture_eV": null, "emission_peak_if_radiative_eV": null, "emission_width_at_300_K_eV": null}}}, "DD-RSH-CAM": {"method": {"name": "DD-RSH-CAM supercell at one k-point, with the atoms relaxed from where r²SCAN left them after a search in PBEsol, and corrected for its size, with r²SCAN's changes of energy in a larger supercell of 96 atoms at four k-points", "program": "Our DFT code, after the semilocal runs in VASP 6.6.1, with our own scripts for the search, the relaxations and the size correction", "known_error": "As it's run here, against 42 measured levels of 3d metals on a site (19 in Si or Ge), this method was 0.23 eV off on average, or 19% of the gap (89% at worst), where guessing mid-gap is 24% off. Any that it didn't find in the gap (7) count as at its edge. That missed our pass mark, since it often mistook the change from one guest to another. It gave no value for 3 more. As it's run here, 27 levels of 3d metals were 0.44 eV from measured ones on average, or 51% of their mean depth. We count that as a miss. Any that it didn't find in the gap (7) count as at its edge. It gave no value for 3 more, which may be the harder ones. For impurities of all sorts it missed our pass mark in Ge, since it lacked over a fifth of the levels and it often mistook the change from one guest to another: 30 levels were 23% of the gap off on average, and mostly too high. The tests of the method as it's run here weren't blind: the calculation, and our rules for which values count, were refined after results on those cases had been seen, though nothing was fitted to them."}, "values": {"host_band_gap_eV": 0.86, "stable_charges": [1, 0, -1], "transition_levels": [{"charges": "+1/0", "above_valence_band_eV": 0.11, "below_conduction_band_eV": 0.76}, {"charges": "0/-1", "above_valence_band_eV": 0.41, "below_conduction_band_eV": 0.46}], "capture_of_a_carrier": {"check_of_the_relaxation_energy": {"method": "r²SCAN in VASP, on its own structures, corrected for each cell's size", "in_the_first_supercell_at_one_k_point_eV": 0.14, "in_96_atoms_with_four_k_points_eV": 0.07, "note": "If the defect's level is nearly degenerate, those four can hide a real Jahn–Teller distortion, and that cell's value may itself be too low."}, "doubt": "In r²SCAN a larger supercell with four k-points makes the relaxation energy 50% lower. If the defect's level is nearly degenerate, those four can hide a real Jahn–Teller distortion, and that cell's value may itself be too low. Neither cell's value is known to be right. This capture's own is the first cell's, so it and the distance, Huang–Rhys factor, barrier and emission that go with it can't be trusted. The zero-phonon line doesn't depend on it.", "charge_before": 0, "captures": "electron", "zero_phonon_line_eV": 0.46, "relaxation_energy_eV": 0.1, "mean_phonon_energy_meV": 29, "huang_rhys_factor": null, "classical_barrier_to_nonradiative_capture_eV": null, "emission_peak_if_radiative_eV": null, "emission_width_at_300_K_eV": null}}}}, "formation_energy_from_the_elements_in_mid_gap": {"about": "The guest comes from its element at 0 K, and any atom that it replaces returns to its own, so no compound limits their chemical potentials. The Fermi level is in the middle of HSE06's gap, and each method has its own lowest charge there. The elements have r²SCAN's structures and magnetic orders in each method, but for weak moments and moves worth under 0.05 eV, and any change that r²SCAN found in a larger supercell is added in each. Unless it's noted otherwise, the r²SCAN and rev-vdW-DF2 values are VASP's, shifted by our DFT code's difference from it on single points in r²SCAN. The HSE06 value comes from the same code and supercells as its levels, with no dispersion forces. The rev-vdW-DF2 value comes from single points in VASP on r²SCAN's structures and spins, at each charge within 0.5 eV of the lowest in r²SCAN. HSE06's and rev-vdW-DF2's formation energies haven't been checked against measurements. The charge in mid-gap is 0 in r²SCAN, −1 in HSE06, 0 in rev-vdW-DF2. HSE06's value rests on elemental Mn, and a hybrid is poorly suited to a magnetic metal.", "r²SCAN": {"program": "VASP, shifted towards our DFT code", "charge": 0, "energy_eV": 1.76}, "HSE06": {"program": "our DFT code", "charge": -1, "energy_eV": 1.69, "by_charge_with_fermi_level_at_valence_band_top_eV": {"+1": 1.56, "0": 1.69, "−1": 2.15}}, "rev-vdW-DF2": {"program": "VASP, shifted towards our DFT code", "charge": 0, "energy_eV": 1.99}, "agreement": {"on_the_sign": "they agree", "spread_eV": 0.3, "spread_as_percent_of_the_mean_size": 17}}, "explaining_quantities": {"about": "These are for the first supercell, and the charges that came out stable, except those whose energy is only an estimate. Each functional relaxes from the last one's structure, and stops once it's predicted to gain under 8 meV more (16 in r²SCAN, after its first step), so distances may be a few hundredths of an Å off its own minimum, or still the last one's. One k-point can split bonds that should be equal, by as much as 6% for a soft centre in a narrow gap, and so a splitting of that size doesn't show a real distortion. A guest's move off its site may be false too. Orbitals are Kohn–Sham ones at the supercell's one k-point, which misses the band edges, and count from that functional's own valence-band top with no correction for the cell's charge, so they aren't transition levels. The nearest atoms needn't all be bonded.", "host_band_edges_on_r²SCAN's_structure_with_the_mean_potentials_aligned": {"r²SCAN": {"valence_band_top_eV": 0.0, "conduction_band_bottom_eV": 0.57}, "HSE06": {"valence_band_top_eV": -0.23, "conduction_band_bottom_eV": 0.69}}, "host_static_permittivity_in_r²SCAN_principal_values": [12.4, 12.4, 12.4], "r²SCAN": {"moments_and_shares": "within VASP's atomic spheres", "nearest_atoms_of_the_replaced_atom_Å": {"Si": [2.36, 2.36], "Ge": [2.39, 2.39]}, "by_charge": {"+1": {"nearest_atoms_Å": {"Si": [2.42, 2.42], "Ge": [2.44, 2.44]}, "guest_off_its_site_Å": 0.03, "largest_move_of_a_host_atom_Å": 0.06, "the_cell's_moment_μB": 2, "moment_on_the_guest_μB": 3.34, "highest_filled_orbital": {"eV": -0.32, "percent_on_the_guest": 15}, "lowest_empty_orbital": {"eV": 0.16, "percent_on_the_guest": 31}}, "0": {"nearest_atoms_Å": {"Si": [2.39, 2.39], "Ge": [2.45, 2.45]}, "guest_off_its_site_Å": 0.1, "largest_move_of_a_host_atom_Å": 0.13, "the_cell's_moment_μB": 3, "moment_on_the_guest_μB": 3.53, "highest_filled_orbital": {"eV": -0.06, "percent_on_the_guest": 28}, "lowest_empty_orbital": {"eV": 0.36, "percent_on_the_guest": 29}}, "-1": {"nearest_atoms_Å": {"Si": [2.4, 2.4], "Ge": [2.44, 2.44]}, "guest_off_its_site_Å": 0.06, "largest_move_of_a_host_atom_Å": 0.1, "the_cell's_moment_μB": 4, "moment_on_the_guest_μB": 3.75, "highest_filled_orbital": {"percent_on_the_guest": 28}, "lowest_empty_orbital": {"eV": 0.75, "percent_on_the_guest": 24}}}}, "HSE06": {"moments_and_shares": "Hirshfeld's and Voronoi's, in our DFT code", "nearest_atoms_of_the_replaced_atom_Å": {"Si": [2.36, 2.36], "Ge": [2.39, 2.39]}, "by_charge": {"+1": {"nearest_atoms_Å": {"Si": [2.5, 2.51], "Ge": [2.51, 2.52]}, "guest_off_its_site_Å": 0.01, "largest_move_of_a_host_atom_Å": 0.14, "the_cell's_moment_μB": 2, "moment_on_the_guest_μB": 3.85, "highest_filled_orbital": {"eV": -0.29, "percent_on_the_guest": 8}, "lowest_empty_orbital": {"eV": 0.42, "percent_on_the_guest": 17}}, "0": {"nearest_atoms_Å": {"Si": [2.43, 2.43], "Ge": [2.5, 2.51]}, "guest_off_its_site_Å": 0.1, "largest_move_of_a_host_atom_Å": 0.16, "the_cell's_moment_μB": 3, "moment_on_the_guest_μB": 3.98, "highest_filled_orbital": {"eV": -0.13, "percent_on_the_guest": 16}, "lowest_empty_orbital": {"eV": 0.59, "percent_on_the_guest": 17}}, "-1": {"nearest_atoms_Å": {"Si": [2.43, 2.43], "Ge": [2.49, 2.48]}, "guest_off_its_site_Å": 0.07, "largest_move_of_a_host_atom_Å": 0.13, "the_cell's_moment_μB": 4, "moment_on_the_guest_μB": 4.19, "highest_filled_orbital": {"eV": 0.08, "percent_on_the_guest": 15}, "lowest_empty_orbital": {"eV": 1.0, "percent_on_the_guest": 15}}}}, "DD-RSH-CAM": {"moments_and_shares": "Hirshfeld's and Voronoi's, in our DFT code", "nearest_atoms_of_the_replaced_atom_Å": {"Si": [2.36, 2.36], "Ge": [2.39, 2.39]}, "by_charge": {"+1": {"nearest_atoms_Å": {"Si": [2.55, 2.56], "Ge": [2.57, 2.57]}, "guest_off_its_site_Å": 0.02, "largest_move_of_a_host_atom_Å": 0.21, "the_cell's_moment_μB": 2, "moment_on_the_guest_μB": 4.23, "highest_filled_orbital": {"eV": -0.18, "percent_on_the_guest": 7}, "lowest_empty_orbital": {"eV": 0.37, "percent_on_the_guest": 14}}, "0": {"nearest_atoms_Å": {"Si": [2.48, 2.49], "Ge": [2.57, 2.58]}, "guest_off_its_site_Å": 0.1, "largest_move_of_a_host_atom_Å": 0.2, "the_cell's_moment_μB": 3, "moment_on_the_guest_μB": 4.37, "highest_filled_orbital": {"eV": -0.12, "percent_on_the_guest": 14}, "lowest_empty_orbital": {"eV": 0.51, "percent_on_the_guest": 13}}, "-1": {"nearest_atoms_Å": {"Si": [2.48, 2.48], "Ge": [2.54, 2.54]}, "guest_off_its_site_Å": 0.07, "largest_move_of_a_host_atom_Å": 0.16, "the_cell's_moment_μB": 4, "moment_on_the_guest_μB": 4.5, "highest_filled_orbital": {"eV": 0.05, "percent_on_the_guest": 13}, "lowest_empty_orbital": {"eV": 0.96, "percent_on_the_guest": 12}}}}}, "structure": {"host": {"relaxed_in": "r²SCAN", "relaxed_by": "our DFT code", "cell": {"a": 3.886, "c": 5.493}, "sites": [["Ge", "1a", 0, 0, 0], ["Si", "1c", 0.5, 0.5, 0.5], ["Si", "2g", 0, 0.5, 0.2549]], "starting_structure": "an ordered model of a disordered alloy, made by putting other elements into a structure from the Materials Project or the Crystallography Open Database and relaxing it with the learned potential PET-OMat"}, "defect_in_r²SCAN": {"supercell_vectors_Å": [[-3.886, -7.771, -5.493], [3.886, -7.771, 5.493], [-7.771, 3.886, 5.493]], "the_16_nearest_atoms_from_the_guest_by_charge_Å": {"+1": [["Si", -1.97, 0.0, 1.4], ["Si", 1.98, -0.01, 1.39], ["Ge", 0.02, -1.99, -1.41], ["Ge", 0.02, 1.99, -1.41], ["Si", -1.92, 1.96, 2.72], ["Si", -1.93, -1.96, 2.72], ["Si", 1.94, 1.96, 2.72], ["Si", 1.94, -1.97, 2.72], ["Si", -3.88, 0.0, 0.0], ["Si", 0.0, -3.89, 0.04], ["Si", 0.01, 3.9, 0.05], ["Si", -1.94, -1.94, -2.78], ["Si", 3.91, 0.0, 0.01], ["Si", -1.94, 1.94, -2.79], ["Si", 1.97, 1.95, -2.8], ["Si", 1.97, -1.95, -2.8]], "0": [["Si", -2.07, 0.0, 1.19], ["Si", 2.06, 0.0, 1.21], ["Ge", 0.0, -1.94, -1.5], ["Ge", -0.01, 1.94, -1.5], ["Si", -1.96, 1.93, 2.56], ["Si", -1.96, -1.94, 2.56], ["Si", 1.95, 1.93, 2.58], ["Si", 1.96, -1.94, 2.58], ["Si", -0.02, 3.88, -0.07], ["Si", 0.02, -3.88, -0.08], ["Si", 3.98, 0.0, -0.1], ["Si", 1.94, 1.93, -2.9], ["Si", 1.94, -1.94, -2.9], ["Si", -3.99, 0.0, -0.11], ["Si", -1.96, -1.94, -2.89], ["Si", -1.95, 1.94, -2.89]], "-1": [["Si", -2.01, 0.01, 1.32], ["Si", 2.01, 0.02, 1.32], ["Ge", 0.0, -1.89, -1.55], ["Ge", 0.0, 1.9, -1.54], ["Si", 0.01, -3.8, -0.06], ["Si", -0.01, 3.82, -0.06], ["Si", -1.97, -1.92, 2.65], ["Si", 1.98, -1.92, 2.65], ["Si", 1.97, 1.95, 2.65], ["Si", -1.98, 1.94, 2.65], ["Si", -3.91, 0.0, -0.05], ["Si", 3.91, 0.02, -0.02], ["Si", 1.96, -1.95, -2.89], ["Si", 1.95, 1.95, -2.9], ["Si", -1.95, 1.96, -2.9], ["Si", -1.96, -1.96, -2.9]]}}}, "notes": {"on all the methods": ["Charges from +3 to −3 were calculated, in a supercell of 48 atoms whose images lie 10.3 Å apart. There, at one mean-value k-point, away from Γ, VASP relaxed 92 defect structures with PBEsol, and then, with r²SCAN, the best at each charge that the defect held. A relaxation stops, often at its first step in the second functional, once it is predicted to gain under 4 meV more in the first or 8 meV in the second (16 after its first step), and that gain is counted. One that runs out of steps may have up to 50 meV left. The size correction (after Kumagai and Oba) uses a static permittivity of 12.4. Of the structures in PBEsol, 16 began from random distortions on the reported site, at charges of +1, 0, −1 and −2. Where PBEsol left other forms near the best there, the lowest few were relaxed in r²SCAN too. Last, one in PBEsol began from the best structure of a nearby charge. That stage found no clearly lower state that is counted. Each of two sites of Si had its own search through the charges. The numbers here are for the site Si2, on which the defect costs least in r²SCAN, to within 0.05 eV, at a charge of 0.", "The levels on the other site are only for information, and are from r²SCAN's energies in the first supercell, counted from HSE06's valence-band top. On Si1 it costs 0.18 eV more in mid-gap, and has (+1/0) at 0.17 eV; (0/−1) at 0.71 eV.", "Only the nearest neighbours are listed, so longer bonds may be left out.", "An element's sites are numbered in the order in which the structure lists them.", "Every value leaves out spin–orbit coupling, which in r²SCAN narrows the host's gap by 0.04 eV (7%).", "The host was relaxed with its symmetry kept. On a coarser k-mesh that both codes took, VASP's gap with the supercell's PAW files differs from our DFT code's in HSE06 by +0.010 eV (+1.1%), and in DD-RSH-CAM by +0.031 eV (+3.5%).", "DD-RSH-CAM's share of exact exchange comes from the electronic permittivity in r²SCAN, and wasn't made self-consistent. Fitted to the screening in the random-phase approximation on r²SCAN's bands, its inverse range is 1.23 Å⁻¹.", "The search can still miss a lower structure. In 91 settled defects of a random sample, twelve further random starting structures at each charge that they held lowered the least energy at some Fermi level by over 0.1 eV in 11, in r²SCAN's first supercell. The median of those falls was 0.4 eV (17% of the gap), and the largest 1.9 eV. Counting unstable charges too, 27 of 424 states fell by over 0.1 eV. This record's values include no such further random structures.", "To scale any error here, 0.1 eV is 11% of this crystal's gap in HSE06. The tests and other runs of ours that the methods' notes cite mostly used earlier builds of the programs."], "on r²SCAN": ["Aligned by the mean electrostatic potential, HSE06's valence-band top lies 0.23 eV below r²SCAN's, and its conduction-band bottom 0.12 eV above r²SCAN's, whose gap is 0.57 eV with the supercell's settings. Unless it is said below, a deep level stays put while those edges move, so its depth changes by that edge's shift.", "With r²SCAN, VASP also relaxed the states that are stable or nearly so in a larger supercell, of 96 atoms whose images lie 13.5 Å apart, and corrected them likewise. That changed their energies by +0.12 eV at +1, +0.21 eV at 0 and +0.23 eV at −1. In that cell they and the perfect crystal were last relaxed with four k-points in place of one, which by itself changed their energies by up to 0.12 eV. The results include those changes, while the structures and the relaxation that follows a capture are the first cell's. Any other charge takes the change of the nearest one that was repeated. Counting from the valence-band top, the first cell alone gave (+1/0) at 0.17 eV; (0/−1) at 0.59 eV. A still larger cell might move the formation energy by up to as much again, either way.", "At a charge of +1, with two unpaired electrons and 80% of the atoms' spin on one Mn, it has 2 Si at 2.42 Å and 2 Ge at 2.44 Å, where Si had 2 Si at 2.36 Å and 2 Ge at 2.39 Å. At a charge of 0, with three unpaired electrons and 86% of the atoms' spin on one Mn, it has 2 Si at 2.39 Å and 2 Ge at 2.45 Å, where Si had 2 Si at 2.36 Å and 2 Ge at 2.39 Å. At a charge of −1, with four unpaired electrons and 90% of the atoms' spin on one Mn, it has 2 Si at 2.40 Å and 2 Ge at 2.44 Å, where Si had 2 Si at 2.36 Å and 2 Ge at 2.39 Å.", "These energies put the crystal 8 meV per atom above its competing phases of other formulas, which is within the functional's error, so it is taken as level with them, which narrows the chemical potentials' range or fixes them.", "At a charge of −1 the defect can capture a hole from the valence-band top, which frees 0.61 eV. The atoms then move, by 2.1 amu^½ Å in mass-weighted distance, and give 0.09 eV to phonons, so the emission peaks at 0.52 eV. By the forces that set off that motion, the phonons' mean energy is 26 meV, and so the Huang–Rhys factor is 3.3. That makes the band 0.11 eV wide at half its height in the cold, and 0.17 eV at 300 K. The two states' parabolas cross 0.77 eV up, which is the classical barrier to capture without light. Any error in HSE06's gap passes into these energies. Stiff modes rule the phonons' mean energy, so the Huang–Rhys factor is a lower bound. This isn't the light of a transition within Mn's own d or f shells, which wasn't calculated. In our tests of an earlier version of this method in GaN, emission peaks were 0.15 to 0.9 eV too low, or 4 to 26% of its gap.", "Where Mn has a partly filled d or f shell, its levels are less sure, since r²SCAN misplaces such a shell.", "With the Fermi level at the valence-band top, the formation energy is 6.94 eV at a charge of −3. By these runs that charge is never stable, and in a larger cell the defect may not keep it.", "No formation energy is given at a charge of +3, where the spin that lay lowest in PBEsol had some of its charge in a band, so that the one that was kept may be an excited state.", "At a charge of −2, where it isn't stable, the last carriers may be the band's own, which only so small a cell holds near the defect.", "The chemical potentials rest on energies at 0 K in r²SCAN, by our DFT code, of the elements, the host and any competing phases, each relaxed within its symmetry and searched for lower magnetic states in small cells. Those phases were picked from lists of known and predicted crystals by earlier calculations and learned potentials' estimates, so one may have been missed. Unmeasured cells that seem to be only the host with a little of the guest weren't counted."], "on HSE06": ["Our DFT code then relaxed the perfect cell and eight of the defect's structures in HSE06, on the same lattice. The perfect cell's atoms hardly moved. The valence-band top and the gap of 0.91 eV are HSE06's by our DFT code for the crystal's own cell, whose atoms were relaxed likewise, but on a k-mesh and with its symmetry kept. That narrowed the gap by 0.01 eV.", "At each structure's end our DFT code searched for a lower electronic state, with the net spin free. The atoms were held in that search, so it can miss a state that is lower only once they have moved. For the states that count it found none more than 0.03 eV lower.", "With r²SCAN, VASP also relaxed the states that are stable or nearly so in a larger supercell, of 96 atoms whose images lie 13.5 Å apart, and corrected them likewise. That changed their energies by +0.12 eV at +1, +0.21 eV at 0 and +0.23 eV at −1. In that cell they and the perfect crystal were last relaxed with four k-points in place of one, which by itself changed their energies by up to 0.12 eV. HSE06 wasn't run in that cell, and its energies at those charges are given the same changes. Any other charge takes the change of the nearest one that was repeated.", "As the Fermi level rises through the gap, the defect's charge goes from +1 to 0, then −1. (+1/0) lies 0.13 eV above the valence-band top and 0.78 eV below the conduction-band bottom. (0/−1) lies 0.46 eV above the valence-band top and 0.46 eV below the conduction-band bottom.", "Counting from the valence-band top, the study from r²SCAN's energies, in HSE06's gap of 0.92 eV on r²SCAN's structure, has (+1/0) at 0.26 eV; (0/−1) at 0.61 eV.", "At a charge of +1, with two unpaired electrons and 68% of the atoms' spin on one Mn, it has 2 Si at 2.50 Å and 2 Ge at 2.51 Å, where Si had 2 Si at 2.36 Å and 2 Ge at 2.39 Å. At a charge of 0, with three unpaired electrons and 80% of the atoms' spin on one Mn, it has 2 Si at 2.43 Å and 2 Ge at 2.50 Å, where Si had 2 Si at 2.36 Å and 2 Ge at 2.39 Å. At a charge of −1, with four unpaired electrons and 89% of the atoms' spin on one Mn, it has 2 Si at 2.43 Å and 2 Ge at 2.48 Å, where Si had 2 Si at 2.36 Å and 2 Ge at 2.39 Å.", "In HSE06 some of the charge is in a band at a charge of +3 and −3, so those are left out.", "The defect's own relaxation in HSE06 gained 0.09 eV at +1, 0.06 eV at 0, 0.04 eV at −1 and 0.03 eV at −2.", "At a charge of 0 the defect can capture an electron from the conduction-band bottom, which frees 0.46 eV. The atoms then move, by 2.2 amu^½ Å in mass-weighted distance, and give 0.14 eV to phonons. By the forces that set off that motion, the phonons' mean energy is 29 meV. Any error in HSE06's gap passes into these energies. This isn't the light of a transition within Mn's own d or f shells, which wasn't calculated. This hybrid's light, as it's calculated here, wasn't checked against measurement. In r²SCAN a larger supercell with four k-points makes the relaxation energy 50% lower. If the defect's level is nearly degenerate, those four can hide a real Jahn–Teller distortion, and that cell's value may itself be too low. Neither cell's value is known to be right. This capture's own is the first cell's, so it and the distance, Huang–Rhys factor, barrier and emission that go with it can't be trusted. The zero-phonon line doesn't depend on it.", "Where Mn has a partly filled d or f shell, its levels are less sure, since its starting structures and spins come from semilocal functionals, and a hybrid too can misplace such a shell."], "on DD-RSH-CAM": ["Our DFT code then relaxed the perfect cell and eight of the defect's structures in DD-RSH-CAM, on the same lattice. The perfect cell's atoms hardly moved. The valence-band top and the gap of 0.86 eV are DD-RSH-CAM's by our DFT code for the crystal's own cell, whose atoms were relaxed likewise, but on a k-mesh and with its symmetry kept. That narrowed the gap by 0.03 eV. DD-RSH-CAM's share of exact exchange falls from 100% at short range to 8% at long range, which is the inverse of the crystal's electronic permittivity, and is half way between at 0.4 Å.", "At each structure's end our DFT code searched for a lower electronic state, with the net spin free. The atoms were held in that search, so it can miss a state that is lower only once they have moved. At a charge of +3 the state that counts is that search's, with four unpaired electrons, and lies 4.81 eV below the state with no net spin from which the search began, which is part of its gain on relaxing.", "With r²SCAN, VASP also relaxed the states that are stable or nearly so in a larger supercell, of 96 atoms whose images lie 13.5 Å apart, and corrected them likewise. That changed their energies by +0.12 eV at +1, +0.21 eV at 0 and +0.23 eV at −1. In that cell they and the perfect crystal were last relaxed with four k-points in place of one, which by itself changed their energies by up to 0.12 eV. DD-RSH-CAM wasn't run in that cell, and its energies at those charges are given the same changes. Any other charge takes the change of the nearest one that was repeated.", "As the Fermi level rises through the gap, the defect's charge goes from +1 to 0, then −1. (+1/0) lies 0.11 eV above the valence-band top and 0.76 eV below the conduction-band bottom. (0/−1) lies 0.41 eV above the valence-band top and 0.46 eV below the conduction-band bottom.", "Counting from the valence-band top, the study from r²SCAN's energies, in HSE06's gap of 0.9 eV, has (+1/0) at 0.26 eV; (0/−1) at 0.61 eV. That puts (+1/0) 0.67 eV and (0/−1) 0.31 eV below HSE06's conduction-band bottom.", "At a charge of +1, with two unpaired electrons and 65% of the atoms' spin on one Mn, it has 2 Si at 2.56 Å and 2 Ge at 2.57 Å, where Si had 2 Si at 2.36 Å and 2 Ge at 2.39 Å. At a charge of 0, with three unpaired electrons and 76% of the atoms' spin on one Mn, it has 2 Si at 2.49 Å and 2 Ge at 2.57 Å, where Si had 2 Si at 2.36 Å and 2 Ge at 2.39 Å. At a charge of −1, with four unpaired electrons and 88% of the atoms' spin on one Mn, it has 2 Si at 2.48 Å and 2 Ge at 2.54 Å, where Si had 2 Si at 2.36 Å and 2 Ge at 2.39 Å.", "In DD-RSH-CAM some of the charge is in a band at a charge of −3, so that state is left out.", "The defect's own relaxation in DD-RSH-CAM gained 5.56 eV at +3, 0.29 eV at +1, 0.20 eV at 0, 0.14 eV at −1 and 0.10 eV at −2.", "At a charge of 0 the defect can capture an electron from the conduction-band bottom, which frees 0.46 eV. The atoms then move, by 1.8 amu^½ Å in mass-weighted distance, and give 0.10 eV to phonons. By the forces that set off that motion, the phonons' mean energy is 29 meV. Any error in DD-RSH-CAM's gap passes into these energies. This isn't the light of a transition within Mn's own d or f shells, which wasn't calculated. This hybrid's light, as it's calculated here, wasn't checked against measurement. In r²SCAN a larger supercell with four k-points makes the relaxation energy 50% lower. If the defect's level is nearly degenerate, those four can hide a real Jahn–Teller distortion, and that cell's value may itself be too low. Neither cell's value is known to be right. This capture's own is the first cell's, so it and the distance, Huang–Rhys factor, barrier and emission that go with it can't be trusted. The zero-phonon line doesn't depend on it.", "Where Mn has a partly filled d or f shell, its levels are less sure, since its starting structures and spins come from semilocal functionals, and a hybrid too can misplace such a shell.", "The level (+1/0) lies so near the valence-band top that the charge +1 may not be stable."]}, "run_times": ["HSE06 single point, with a search for lower states, in our DFT code, 2 runs (48 atoms): 242 to 270 s each on 8 vCPUs (Intel Xeon).", "HSE06 relaxation, with a search for lower states, in our DFT code, 9 runs (48 atoms): 58 to 966 s each on 8 vCPUs (AMD EPYC, Intel Xeon).", "HSE06 band edges of the host in our DFT code, 2 runs (4 atoms): 7 to 11 s each on 16 vCPUs (AMD EPYC, Intel Xeon).", "HSE06 relaxation of the host's own cell in our DFT code (4 atoms): 11 s on 8 vCPUs (Intel Xeon).", "DD-RSH-CAM single point, with a search for lower states, in our DFT code, 2 runs (48 atoms): 125 to 375 s each on 8 vCPUs (AMD EPYC, Intel Xeon).", "DD-RSH-CAM relaxation, with a search for lower states, in our DFT code, 9 runs (48 atoms): 56 to 2,083 s each on 8 vCPUs (AMD EPYC, Intel Xeon).", "DD-RSH-CAM band edges of the host in our DFT code, 2 runs (4 atoms): 9 to 14 s each on 16 vCPUs (AMD EPYC, Intel Xeon).", "DD-RSH-CAM relaxation of the host's own cell in our DFT code (4 atoms): 11 s on 8 vCPUs (AMD EPYC).", "HSE06 single point of a reference in our DFT code, 2 runs (2 to 29 atoms): 9 to 716 s each on 8 vCPUs (AMD EPYC).", "r²SCAN single point, with a search for lower states, in our DFT code, 4 runs (48 atoms): 27 to 190 s each on 8 vCPUs (AMD EPYC, Intel Xeon).", "r²SCAN single point of a reference in our DFT code, 2 runs (2 to 29 atoms): 2 to 75 s each on 8 vCPUs (AMD EPYC)."]}